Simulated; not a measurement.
{"formula": "Gd2GeAt2", "space_group": "R-3m", "property": "refractive index and optical absorption", "method": {"name": "r²SCAN+rVV10 by independent particles, moved to HSE06's gap, without excitons, local fields, phonons or spin–orbit coupling", "program": "dft", "known_error": "In our test on PbTe, whose gap spin–orbit coupling nearly closes, this method falsely made it a solar cell of 28% efficiency."}, "notes": ["In a magnet one shift for all transitions is crude, and those within an ion's own shell, which colour many such crystals, are missing. Local fields would lower the index and the absorption most for light polarised perpendicular to its layers. In our tests on four layered semiconductors, that index less the one within the layers was 0.2 to 0.6 too high, so a large birefringence may be half the real one, and a small one many times too small or of the wrong sign. With At, spin–orbit coupling could lower the edge by anything from almost nothing to about 1.2 eV, and no value from this spectrum is corrected for that. If p, d or f levels of At form a band edge, spin–orbit coupling mixes them, which can brighten a weak or forbidden transition, though not one that parity forbids, and can shrink the spread between polarisations. r²SCAN+rVV10 misplaces the f levels of Gd, so the transitions from or to them are unreliable.", "Spin–orbit coupling, which is left out, may change the gap and this spectrum.", "The onsets share the error of HSE06's gap. We have no test against measurement on compounds of Po or At, and in our tests on 56 of Tl, Pb or Bi, HSE06 without spin–orbit coupling missed the measured gap by 0.5 eV on average, and was usually too wide.", "The remaining notes are on the crystal's structure and ground state.", "Nearly all the compounds of At from which the hull is built are copies of like elements' compounds, so a missing competing phase is likelier than usual.", "Spin–orbit coupling, left out unless a result names it, is strong in At. In our r²SCAN tests it raised four astatides' formation energies by 0.2 eV per At atom, lowered KAtF₄'s by as much, and narrowed the astatides' gaps by up to 0.9 eV.", "The ground state's two gaps alone don't show whether spin–orbit coupling has inverted the bands.", "With spin–orbit coupling a gap in r²SCAN+rVV10 is usually too narrow, unless the bands are inverted, so it needn't be nearer the real one than the gap without.", "r²SCAN+rVV10 can choose the wrong magnetic order, or give one to a crystal that really has none."], "caution": "Some of these results are doubtful; see the notes after them.", "values": {"refractive_index_at_long_wavelengths": 3.46, "electronic_permittivity": 12.0, "refractive_index_at_589_nm": 2.76, "refractive_index_at_589_nm_by_polarisation": {"across c": 2.29, "along c": 3.56}, "birefringence_at_long_wavelengths": 0.758, "birefringence_at_589_nm": 1.304, "abbe_number": null, "onset_of_direct_absorption_at_1_per_μm_eV": 0.82, "onset_above_band_gap_eV": 0.29, "onset_of_direct_absorption_at_10_per_μm_eV": 0.9, "direct_absorption_at_589_nm_per_μm": 23, "efficiency_of_an_ideal_solar_cell_0.5_μm_thick_by_direct_absorption_percent": 13.3}, "structure": {"cell": {"a": 4.29, "c": 32.556}, "sites": [["Gd", "6c", 0, 0, 0.3814], ["Ge", "3a", 0, 0, 0], ["At", "6c", 0, 0, 0.2201]], "relaxed_in": "r²SCAN+rVV10", "starting_structure": "a guess, made by putting other elements into another crystal's structure, with its cell estimated from like compounds, by learned potentials and a fit to DFT's volumes"}, "ground_state": {"method": "r²SCAN+rVV10", "program": "dft", "energy_above_hull_meV_per_atom": 0, "magnetic_order": "antiferromagnetic"}, "notes_on_the_results": {"notes": ["Spin–orbit coupling takes much of r²SCAN+rVV10's gap, so this spectrum, which lacks it, may be far from the real one.", "Every transition is moved up by 0.14 eV, which makes the least direct gap 0.54 eV, as in HSE06. That is also its band gap, to within 0.02 eV.", "The transition across r²SCAN+rVV10's least direct gap is forbidden or nearly so: its Kane energy 2|p|²/m is under 0.01 eV. The first transition at that point whose mean Kane energy is 1 eV or more lies 0.30 eV higher.", "Some polarisation reaches 1 per μm at 0.81 eV, and at 1.29 eV all of them do, a spread of 0.48 eV. By axis, it is first reached at 0.82 eV across c and 1.29 eV along c.", "Up to 8 eV, the mean ε₂, smoothed by 0.1 eV, has peaks of 11 at 1.0 eV, 7.5 at 4.4 eV and 9.3 at 5.7 eV.", "Light of 589 nm lies above the direct gap, so the index there is the real part of a complex one, which we haven't tested and which can change fast with the wavelength. The mean index doesn't rise from 656 nm to 486, where it is 2.58 and 2.46, so it has no Abbe number.", "Sunlight (AM1.5G) offers 65.8 mA/cm² above the band gap of 0.53 eV, of which a film 500 nm thick on a mirror, with no reflection at its front, absorbs 54.7. With only the radiative loss of a perfect absorber with that gap, a film's efficiency would be 13.3%.", "The order of its spins splits polarisations that the given structure makes alike, so the spread of the onsets is unsure, and the birefringence may owe something to that order.", "The remaining notes are on the crystal's structure and ground state.", "In r²SCAN+rVV10, a gap as narrow as this crystal's is often half the real one, or less."]}, "run_times": {"this_property": ["HSE06 single point with band energies, 2 runs (10 atoms, 25 k-points, bands at 7 k-points, spin-polarised): 3.2 to 4.1 min each on 16 vCPUs (Intel Xeon).", "PBEsol+U single point, 2 runs (10 atoms, 10 k-points, spin-polarised): 20 to 33 s each on 4 vCPUs (Intel Xeon).", "PBEsol+U search for the lowest filling of the orbitals (10 atoms, 10 k-points, spin-polarised, light settings): 60 s on 4 vCPUs (Intel Xeon).", "r²SCAN+rVV10 single point with independent-particle optics, 2 runs (10 atoms, 392 k-points, spin-polarised): 2.9 min (1 k-point for the optics, 62 empty bands) and 2.4 h (108 empty bands, k·p interpolation between the k-points) on 16 vCPUs (Intel Xeon).", "Together these used 41 vCPU-hours."]}}